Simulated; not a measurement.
{"formula": "CaFeP2O7", "space_group": "P-1", "property": "effective masses", "method": {"name": "r²SCAN+U without spin–orbit coupling or phonons, as the bare bands' conductivity masses, averaged over each edge's carriers at 300 K", "program": "The DFT code and BoltzTraP2 26.3.1"}, "notes": ["A carrier's mass is the harmonic mean over directions.", "The distance to the next band is the least at one k-point, among the states within 0.1 eV of the edge.", "The moments are held in their order, which a real crystal may have lost at 300 K. Another order, even of nearly the same energy, can halve or double a heavy mass.", "Values are capped at 50 mₑ. A heavier mass is only rough, and the interpolation's noise can make it far too light.", "These masses can depend strongly on the U, and with the same U two codes differed by a quarter in one of our tests. Real carriers in such a crystal may hop as small polarons, which are left out.", "The remaining notes are on the crystal's structure and ground state.", "In our tests on oxides, the gap in r²SCAN with a U missed measured ones by 0.5 eV on average, and was about as often too wide as too narrow.", "r²SCAN+U can choose the wrong magnetic order, or give one to a crystal that really has none."], "caution": "Some of these results are doubtful; see the notes after them.", "values": {"electron_mass_mₑ": "over 50", "electron_masses_by_direction_mₑ": {"at 5° from c": "over 50", "at 21° from the normal to the ac plane": "over 50", "at 25° from [110]": "over 50"}, "electron_density_of_states_mass_mₑ": 26, "effective_density_of_conduction_states_at_300_K_per_cm3": 3.3e+21, "distance_to_the_next_conduction_band_of_its_spin_eV": 0.05, "hole_mass_mₑ": "over 50", "hole_masses_by_direction_mₑ": {"along c": 34, "at 11° from b": "over 50", "at 10° from the normal to the bc plane": "over 50"}, "hole_density_of_states_mass_mₑ": 20, "effective_density_of_valence_states_at_300_K_per_cm3": 2.2e+21, "distance_to_the_next_valence_band_of_its_spin_eV": 0.18}, "structure": {"cell": {"a": 6.505, "b": 6.561, "c": 6.508, "alpha": 87.37, "beta": 67.38, "gamma": 82.38}, "sites": [["Ca", "2i", 0.2363, 0.1187, 0.2945], ["Fe", "2i", 0.3962, 0.3545, 0.7244], ["P", "2i", 0.1361, 0.6252, 0.1779], ["P", "2i", 0.2705, 0.859, 0.7613], ["O", "2i", 0.1028, 0.3737, 0.6518], ["O", "2i", 0.1009, 0.7671, 0.9815], ["O", "2i", 0.1255, 0.9429, 0.637], ["O", "2i", 0.2422, 0.4137, 0.0759], ["O", "2i", 0.2919, 0.7293, 0.2503], ["O", "2i", 0.3812, 0.0227, 0.8266], ["O", "2i", 0.4527, 0.6822, 0.6406]], "relaxed_in": "r²SCAN+U (U = 2.5 eV on Fe)", "starting_structure": "a calculated one from the Materials Project"}, "ground_state": {"method": "r²SCAN+U", "program": "dft", "energy_above_hull_meV_per_atom": 0, "magnetic_order": "antiferromagnetic"}, "notes_on_the_results": {"notes": ["Electrons: 270 mₑ at 5° from c, 1300 at 21° from the normal to the ac plane and 1600 at 25° from [110], with a harmonic mean of 590. Their density-of-states mass, with all bands and valleys, is 25.6 mₑ. At the edge's own wavevector, the next band of its spin lies 0.10 eV higher. Among the states within 0.1 eV of the edge, that vertical distance falls to about 0.05 eV.", "Holes: 33.6 mₑ along c, 3900 at 11° from b and 16000 at 10° from the normal to the bc plane, with a harmonic mean of 100. Their density-of-states mass, with all bands and valleys, is 19.7 mₑ. At the edge's own wavevector, the next band of its spin lies 0.25 eV lower. Among the states within 0.1 eV of the edge, that vertical distance falls to about 0.18 eV.", "The magnetic cell is twice as large as the crystal's primitive cell. That folds the bands, so the next band can be the same one, brought from another wavevector."], "on_the_method": {"known_error": "We have no test on magnets or on bands as narrow as its electrons' and holes', whose masses depend strongly on the functional and the U, and whose real carriers often hop as small polarons."}}, "run_times": {"this_property": ["r²SCAN+U single point with band energies, 4 runs (44 atoms, 84 k-points, spin-polarised): from 70 s (bands at 24 k-points) to 3.0 min (bands at 320 k-points) on 16 vCPUs (AMD EPYC), summing to 8.1 min.", "BoltzTraP2, band interpolation and Boltzmann transport (44 atoms, 14 bands, 58 irreducible k-points): 5 s on 4 vCPUs (AMD EPYC).", "Together these used 2.2 vCPU-hours."]}}